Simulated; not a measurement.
{"reaction": "HfF(OMe)3 → HfF(OMe)2 + OMe", "what": "Loss of OMe from fluorotrimethoxohafnium as a radical, in the gas", "ligands": {"OMe": "methoxo"}, "about": "Each species is calculated as one uncharged molecule in vacuum, in its lowest form found, whatever its form in a real solid, liquid or vapour. Molecules are chosen to fill series, and some have never been made.", "series": ["Loss of OMe from MF(OMe)3 as a radical, in the gas", "Loss of X from HfFX3 as a radical, in the gas", "Loss of OMe from Hf(OMe)3Z as a radical, in the gas"], "method": {"program": "The DFT code, in Gaussian basis sets, with all electrons and scalar relativity (X2C).", "structures": "Shapes, conformers and spins were searched with the learned potential OrbMol-v2. The lowest few of each spin were then relaxed in PBE0-D3(BJ), which also gave the harmonic vibrations. That used x2c-TZVPPall on C and H, and the energies' basis on other atoms.", "energies": "Single points on those structures, each with a search for lower electronic states, in x2c-TZVPPall (quadruple zeta from K on) with added diffuse functions, and with no counterpoise correction. Open shells are unrestricted, and so is a singlet where that lowers it. Each species has the spin that is lowest in ωB97M-V, which is the main method. ωB97M(2) is a double hybrid. Its second-order term can fail badly for a partly filled d shell, above all in the first row.", "CCSD(T)": "On restricted Hartree–Fock orbitals, in x2c-TZVPPall, plus MP2's change on going to x2c-QZVPPall with added diffuse functions. Hf to Hg instead have cc-pwCVTZ-PP and cc-pwCVQZ-PP, with core potentials. The valence is correlated, with any shells just under it, and the rest is frozen. It isn't extrapolated to a complete basis.", "thermal_terms": "An ideal gas at 1 bar, of rigid rotors with PBE0-D3(BJ)'s unscaled harmonic vibrations. The entropy of modes under about 100 cm⁻¹ is damped by Grimme's formula. Only one conformer counts, so entropies and free energies of floppy molecules are rough. All the methods share these terms, and the spin–orbit shift.", "charges_and_bond_orders": "Intrinsic charges and spin populations come from the DFT code's own form of intrinsic atomic orbitals, and bond orders are Wiberg–Mayer indices in similar orbitals.", "spin_orbit_coupling": "Its shift is that of self-consistent two-component PBE0, in a triple-zeta basis with spin–orbit core potentials on heavy atoms. A light degenerate radical has its first-order lowering instead, and a free F, Cl or Br atom has its hydride's shift plus that lowering (an atom's from the DFT code's built-in PBE atom)."}, "check_against_measurements": "This reaction counts as unchecked, as the check had too few cases like it. On 30 measured transition metals' bond enthalpies (nearly all to F, Cl or methyl, and none of them to Zr or Hf), ωB97M-V is off by a mean of 18 kJ/mol (4.8%), and passes the marks that were set beforehand.", "check_of_the_search": "Of 139 random reactions that were searched again, with 2.5 times the effort and other random starts, 0 of 263 species and 2 of 32 saddles came out over 4 kJ/mol lower. The largest fall in a barrier was 41 kJ/mol (13%). The reaction enthalpies moved by a mean of 0.1 kJ/mol (0.04%). That leaves out 1 whose repeat hadn't ended.", "products_less_reactants": {"enthalpy_at_298_K_kJ_per_mol": {"ωB97M-V": 489.1, "PBE0-D3(BJ)": 469.1, "r²SCAN-D4": 466.8, "ωB97M(2)": 492.3, "CCSD(T)": 503.9}, "agreement": "The 5 values agree on its sign. They span 37 kJ/mol, or 8% of ωB97M-V's.", "its_parts_kJ_per_mol": {"ωB97M-V electronic energy": 503.0, "spin–orbit shift": -0.9, "PBE0-D3(BJ) zero-point energy": -14.1, "heating to 298 K": 1.1}, "PBE0-D3(BJ)_entropy_at_298_K_J_per_mol_K": 181, "ωB97M-V_Gibbs_energy_at_1_bar_kJ_per_mol": {"298 K": 435, "500 K": 396, "700 K": 356}, "D3(BJ)_dispersion's_part_of_PBE0's_value_kJ_per_mol": 6.5}, "the_broken_bond_in_PBE0-D3(BJ)": {"ligand": "OMe", "distances_Å": {"Hf–O": 1.906}, "bond_order": 0.99, "relaxed_force_constant_N_per_m": 424, "ligand's_intrinsic_charge_e": -0.38, "ligand's_Bader_charge_e": -0.66, "electronic_energy_to_part_the_unrelaxed_fragments_kJ_per_mol": 511, "their_relaxation_afterwards_kJ_per_mol": {"the rest": -24, "the ligand": -5}}, "ceilings_on_the_rate": {"method": "A rough ceiling, as no path was searched: the equilibrium constant, times the rate at which the two products would rejoin if every collision of hard spheres 5 Å across did so, and at most kT/h. A barrier to rejoining, a change of spin or the need to line up makes the real rate lower, perhaps by powers of ten. It's the forward rate alone, in the high-pressure limit, so a small molecule at a reactor's pressure can be far slower, and a surface far faster. The rates aren't checked against measurements, and an error of 10 kJ/mol changes one 8-fold at 300 °C. The methods share their entropies, whose error can be tenfold too, and isn't in the spread.", "200 °C": {"log10_of_the_rate_per_s": {"ωB97M-V": -34.4, "PBE0-D3(BJ)": -32.2, "r²SCAN-D4": -31.9, "ωB97M(2)": -34.8, "CCSD(T)": -36.0}, "spread_across_methods_in_powers_of_ten": 4.1, "in_ωB97M-V": {"set_by": "the products' parting", "ΔH_kJ_per_mol": 488, "log10_of_the_prefactor_of_exp(−ΔH/RT)_per_s": 19.4}}, "300 °C": {"log10_of_the_rate_per_s": {"ωB97M-V": -24.9, "PBE0-D3(BJ)": -23.1, "r²SCAN-D4": -22.9, "ωB97M(2)": -25.2, "CCSD(T)": -26.3}, "spread_across_methods_in_powers_of_ten": 3.4, "in_ωB97M-V": {"set_by": "the products' parting", "ΔH_kJ_per_mol": 487, "log10_of_the_prefactor_of_exp(−ΔH/RT)_per_s": 19.4}}, "400 °C": {"log10_of_the_rate_per_s": {"ωB97M-V": -18.3, "PBE0-D3(BJ)": -16.7, "r²SCAN-D4": -16.5, "ωB97M(2)": -18.5, "CCSD(T)": -19.4}, "spread_across_methods_in_powers_of_ten": 2.9, "in_ωB97M-V": {"set_by": "the products' parting", "ΔH_kJ_per_mol": 486, "log10_of_the_prefactor_of_exp(−ΔH/RT)_per_s": 19.4}}}, "species": [{"species": "HfF(OMe)3", "name": "fluorotrimethoxohafnium", "formula": "C3H9FHfO3", "spin": "singlet", "starts_relaxed": {"by the learned potential": 32, "by DFT, until clearly higher": 1}, "in_PBE0-D3(BJ)": {"bonds_to_the_centre": [{"ligand": "F", "count": 1, "distances_Å": {"Hf–F": 1.92}, "bond_order": 0.76, "relaxed_force_constant_N_per_m": 374, "ligand's_intrinsic_charge_e": -0.54}, {"ligand": "OMe", "count": 3, "distances_Å": {"Hf–O": 1.906}, "bond_order": 0.99, "relaxed_force_constant_N_per_m": 424, "ligand's_intrinsic_charge_e": -0.38}], "angles_degrees": {"F–Hf–O": [109], "O–Hf–O": [110]}, "centre's_charge_e": {"intrinsic": 1.67, "Bader": 2.71}, "dipole_moment_D": 2.79, "highest_filled_level_eV": -7.86, "orbital_gap_eV": 7.48, "zero_point_energy_kJ_per_mol": 331.1, "entropy_at_298_K_J_per_mol_K": 489, "strongest_harmonic_infrared_bands_[cm⁻¹,km/mol]": [[499, 193], [617, 136], [1225, 1362], [3012, 320], [3080, 210]], "atoms_Å": "Hf 0.000 0.000 0.000; F 0.535 -1.157 -1.435; C 2.622 0.994 1.723; O 1.552 0.545 0.963; H 3.558 0.558 1.361; H 2.498 0.712 2.773; H 2.707 2.083 1.668; C -1.535 2.658 -1.186; O -0.881 1.520 -0.739; H -0.971 3.558 -0.922; H -2.531 2.734 -0.738; H -1.649 2.632 -2.274; C -2.054 -1.574 2.033; O -1.186 -0.956 1.145; H -1.605 -1.645 3.029; H -2.293 -2.587 1.693; H -2.989 -1.011 2.117"}}, {"species": "HfF(OMe)2", "name": "fluorodimethoxohafnium", "formula": "C2H6FHfO2", "spin": "doublet", "⟨S²⟩_in_ωB97M-V": 0.751, "starts_relaxed": {"by the learned potential": 32, "by DFT, until clearly higher": 1}, "in_PBE0-D3(BJ)": {"bonds_to_the_centre": [{"ligand": "F", "count": 1, "distances_Å": {"Hf–F": 1.914}, "bond_order": 0.79, "relaxed_force_constant_N_per_m": 378, "ligand's_intrinsic_charge_e": -0.53}, {"ligand": "OMe", "count": 2, "distances_Å": {"Hf–O": 1.898}, "bond_order": 1.04, "relaxed_force_constant_N_per_m": 432, "ligand's_intrinsic_charge_e": -0.36}], "angles_degrees": {"F–Hf–O": [119, 120], "O–Hf–O": [121]}, "centre's_charge_e": {"intrinsic": 1.25, "Bader": 2.11}, "centre's_intrinsic_spin_population": 1.03, "dipole_moment_D": 2.77, "highest_filled_level_eV": -4.92, "orbital_gap_eV": 3.26, "zero_point_energy_kJ_per_mol": 221.5, "entropy_at_298_K_J_per_mol_K": 437, "strongest_harmonic_infrared_bands_[cm⁻¹,km/mol]": [[623, 128], [1219, 696], [1253, 181], [3020, 189], [3091, 115]], "atoms_Å": "Hf 0.000 0.000 0.000; F -0.209 1.891 -0.208; C -0.401 -1.426 2.935; O -0.241 -0.788 1.710; H -0.142 -0.751 3.755; H 0.242 -2.309 2.997; H -1.439 -1.745 3.065; C 0.765 -1.910 -2.563; O 0.440 -1.064 -1.509; H 1.530 -1.454 -3.198; H -0.118 -2.108 -3.177; H 1.148 -2.864 -2.190"}}, {"species": "OMe", "name": "methoxyl radical", "formula": "CH3O", "smiles": "C[O]", "spin": "doublet", "⟨S²⟩_in_ωB97M-V": 0.754}], "run_times": ["search over shapes, conformers and spins, with the learned potential OrbMol-v2, 3 runs (5 to 17 atoms): 16 to 78 s each on 4 vCPUs (AMD EPYC).", "PBE0-D3(BJ) relaxations and vibrations, in the DFT code, 2 runs (12 to 17 atoms): 173 to 293 s each on 8 vCPUs (AMD EPYC).", "single points in four functionals, with PBE0's charges and bond orders, in the DFT code, 2 runs (12 to 17 atoms): 87 to 151 s each on 8 vCPUs (AMD EPYC).", "PBE0-D3(BJ) relaxations and vibrations, in the DFT code (5 atoms): 26 s on 4 vCPUs (AMD EPYC).", "single points in four functionals, with PBE0's charges and bond orders, in the DFT code (5 atoms): 17 s on 4 vCPUs (AMD EPYC).", "PBE0 single points without and with spin–orbit coupling, in the DFT code (17 atoms): 7 s on 8 vCPUs (AMD EPYC).", "CCSD(T) in a triple-zeta basis, and MP2 in a quadruple-zeta one, in the DFT code (17 atoms): 241 s on 32 vCPUs (AMD EPYC).", "PBE0 single points without and with spin–orbit coupling, in the DFT code, 2 runs (5 to 12 atoms): 7 to 82 s each on 4 vCPUs (AMD EPYC).", "CCSD(T) in a triple-zeta basis, and MP2 in a quadruple-zeta one, in the DFT code (12 atoms): 776 s on 16 vCPUs (AMD EPYC).", "CCSD(T) in a triple-zeta basis, and MP2 in a quadruple-zeta one, in the DFT code (5 atoms): 16 s on 4 vCPUs (AMD EPYC).", "PBE0-D3(BJ) single points of the two unrelaxed fragments, in the DFT code (12 atoms): 21 s on 4 vCPUs (AMD EPYC)."]}